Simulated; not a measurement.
{"formula": "Nb6MnGa", "space_group": "Pm-3", "property": "orbital make-up of the electronic states", "method": {"name": "r²SCAN, with Löwdin's projections of the states", "program": "our DFT code", "known_error": "In our tests on 61 crystals, our DFT code and VASP agreed within 0.05 eV on a centre and 1 point on a share nine times in ten, but another choice of orbitals often changes a share by 10 to 60% of itself, and typically moves a centre by 0.1 eV, or by 0.3 for an early metal's d and 0.7 for a metal's p."}, "notes": ["Our DFT code projects the states on free atoms' orbitals, made orthogonal by Löwdin's method, and our own script averages over energy, so counts and shares are approximate.", "A shell's centre is the mean energy of the middle 80% of its filled states, over all its element's atoms, and its marks are the means around their 10% and 90% points. Its count includes its share of the bonds, so a formally empty shell has one too.", "Energies are from the Fermi level, and states are counted down to −12 eV, or −17 for Nb 4d, Ga 4s and Ga 4p. A shell may have gaps between its marks, so its centre is a mean and needn't be a level. Weight in a distant band can pull a mark far out, and the centre too.", "Densities of states are of both spins, and are converged to about 5%, except beside narrow peaks and in dips. Those at the Fermi level are averaged over about 0.1 eV, so beside a steep edge they take in its tail.", "The rest of the states lies in shells that aren't named, such as most elements' outer s, or in no orbital, as between the atoms. Most metals' empty p shells aren't projected on, so their neighbours' counts and shares take in part of that weight.", "The remaining notes are on the crystal's structure and ground state.", "r²SCAN can give a metal moments that are too large, or that the real one lacks, and can choose the wrong order."], "values": {"filled_shells": {"Nb 4d": {"electrons_per_atom": 4.3, "centre_eV": -2.01, "lower_mark_eV": -3.9, "upper_mark_eV": -0.5}, "Mn 3d": {"electrons_per_atom": 5.5, "centre_eV": -2.69, "lower_mark_eV": -3.7, "upper_mark_eV": -0.9}, "Ga 4s": {"electrons_per_atom": 1.0, "centre_eV": -7.18, "lower_mark_eV": -7.8, "upper_mark_eV": -3.8}, "Ga 4p": {"electrons_per_atom": 2.4, "centre_eV": -2.77, "lower_mark_eV": -4.5, "upper_mark_eV": -1.0}}, "states_at_the_fermi_level_per_eV_per_atom": 0.62, "mean_states_per_eV_per_atom_in_ranges_from_the_fermi_level": {"−1.5 to 0 eV": 1.0, "−0.3 to 0 eV": 0.61, "0 to 0.3 eV": 0.84, "0 to 1.5 eV": 0.79}, "shares_at_the_fermi_level_percent": {"Nb 4d": 81, "Mn 3d": 6, "Ga 4p": 2, "Ga 4s": 1, "the rest": 10}, "states_at_the_fermi_level_per_eV_per_atom_of_its_element": {"Nb 4d": 0.67, "Mn 3d": 0.31, "Ga 4s": 0.028, "Ga 4p": 0.12}}, "structure": {"cell": {"a": 5.159}, "sites": [["Nb", "6f", 0.2452, 0, 0.5], ["Mn", "1a", 0, 0, 0], ["Ga", "1b", 0.5, 0.5, 0.5]], "relaxed_in": "r²SCAN", "starting_structure": "a calculated one from the Alexandria database"}, "ground_state": {"method": "r²SCAN", "program": "our DFT code", "energy_above_hull_meV_per_atom": 0, "magnetic_order": "ferrimagnetic"}, "notes_on_the_results": {"notes": ["Within 1.5 eV of the Fermi level the density of states, per eV and atom and averaged over about 0.1 eV, is highest (1.33) at −0.90 eV. Within 1.5 eV of the Fermi level it is lowest (0.49) at +1.25 eV."]}, "run_times": {"this_property": ["Our DFT code, r²SCAN single point with density of states (8 atoms, 7×7×7 k-mesh, 13×13×13 k-mesh for the density of states, spin-polarised): 24 s on 16 vCPUs (AMD EPYC)."]}}